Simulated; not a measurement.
{"formula": "Na4Sc3InS8", "space_group": "R-3m", "property": "spin–orbit splittings at the band edges", "method": {"name": "r²SCAN with spin–orbit coupling", "program": "dft", "known_error": "In our tests on 11 semiconductors with no atom heavier than tellurium, r²SCAN's split-off energies were typically 5% under the measured ones (in Carrier and Wei, arXiv:cond-mat/0403409), while its gaps are usually too narrow, and its spin splittings have had only one test against measurement (Sakano et al., arXiv:1205.3005)."}, "notes": ["The bands, and so the gap, were made self-consistent with spin–orbit coupling, with no atom moved.", "The crystal has an inversion, which with time reversal keeps every level twofold, so no band's spins are split.", "The remaining notes are on the crystal's structure and ground state.", "The gap in r²SCAN is typically 20 to 30% too narrow, by our tests."], "values": {"r²SCAN_gap_without_the_coupling_eV": 1.71, "r²SCAN_gap_with_the_coupling_eV": 1.68, "valence_top_at": "Γ", "conduction_bottom_at": "Γ", "valence_spin_splitting_meV": 0, "valence_spin_splitting_coefficient_α_eV_Å": 0, "conduction_spin_splitting_meV": 0, "conduction_spin_splitting_coefficient_α_eV_Å": 0}, "structure": {"cell": {"a": 7.556, "c": 19.769}, "sites": [["Na", "3a", 0, 0, 0], ["Na", "9e", 0.5, 0, 0], ["Sc", "9d", 0.5, 0, 0.5], ["In", "3b", 0, 0, 0.5], ["S", "6c", 0, 0, 0.2386], ["S", "18h", 0.1648, 0.8352, 0.0936]], "relaxed_in": "r²SCAN", "starting_structure": "a calculated one from the Alexandria database"}, "ground_state": {"method": "r²SCAN", "program": "dft", "energy_above_hull_meV_per_atom": 14, "magnetic_order": "none"}, "notes_on_the_results": {"notes": ["Without the coupling, neither edge is a threefold level that lies clear of the other bands, so no split-off energy is given."]}, "run_times": {"this_property": ["r²SCAN+SOC single point with band energies (16 atoms, 3×3×3 k-mesh, with a search for the band edges over many further k-points): 9 s on 16 vCPUs (Intel Xeon)."]}}